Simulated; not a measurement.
{"step": "Ni(tmeda)(C2H5)Cl* + H* → Ni(tmeda)Cl* + C2H6*", "abbreviations": {"tmeda": "tetramethylethylenediamine, C6H16N2"}, "face": "Ni₂Al₃(10-11)", "about": "Part of a network of reactions for the thermal atomic layer deposition of Ni2Al3 on itself. The slab was cut from the crystal at rev-vdW-DF2's lattice (a = 4.023, c = 4.895 Å), and is 8.5 Å thick, with its lowest 56% of atoms held and Al outermost. In rev-vdW-DF2 it had the lowest surface energy of 27 endings of 9 low-index faces that aren't polar, each in its smallest cell, at chemical potentials midway between those of the film's equilibria with its two neighbouring solids. In rev-vdW-DF2's tests of this slab with Cl, CO and an adatom, a finer k-mesh than the energies' moved an energy of adsorption by up to 0.01 eV (0.9%), a wider cell (where the site was the same) by 0.01 eV (0.9%), and more held layers by 0.04 eV (2.9%), where the percentages are of those energies' mean size.", "method": "Plane-wave PAW DFT in our DFT code. rev-vdW-DF2 made the structures and vibrations, from starts that learned potentials proposed, and r²SCAN+rVV10, optB88-vdW and RPBE are single points on those structures. optB88-vdW is close kin to rev-vdW-DF2, so their agreement shows little, and RPBE has no dispersion, so it binds large fragments too weakly. A star marks what is adsorbed. Each fragment is alone in its cell on a clean face, where a film that grows is crowded and rough. Energies are electronic, with no zero-point energy unless they say so. The slab is Al96Ni48, with its lowest 80 atoms held, in a cell of 1.93 nm² by 30 Å, with a dipole correction. Its k-mesh is 2×2 shifted for structures and 3×3 for energies, which are extrapolated from a Gaussian smearing of 0.2 eV. Each energy had a search for lower electronic states. rev-vdW-DF2's also tested for a magnet, and the other methods have spin only where it found one. Wavenumbers are with the slab held still, so by the reduced mass the stretch of a bond to one of its atoms is too low, by up to about half where that atom is much the lighter. Reactants and products are each at their lowest found, and apart, from runs that aren't among those timed here. Atoms count as bonded within 1.22 times the sum of their covalent radii plus 0.1 Å, and hollows of different stacking aren't told apart.", "search": "The learned potential PET-MAD began 18 scans and 40 guesses with the bonds half made, and refined the lowest, which it also tried at 24 other places. Another learned potential climbed from 32 copies of the lowest tops. DFT tried 1 of the lowest paths, and a lower one may exist. Moves between sites and conformers are taken to be faster than the step. One calculator jumped between all these structures, which is the likely cause of any warning on its trajectory's energy.", "known_errors": ["Against 15 barriers of small molecules on Ru, Rh, Ir and NiAl, derived from measurements (three are those of functionals that match molecular beams, one of them RPBE), the mean absolute error was 0.41 eV (46% of the mean size) in rev-vdW-DF2, 0.50 (55%) in r²SCAN+rVV10, 0.35 (39%) in optB88-vdW and 0.16 (18%) in RPBE. On average rev-vdW-DF2 put the 7 from the gas 0.56 eV (77%) too low, the 5 splittings on the surface 0.29 eV (31%) too low and the 3 recombinations 0.28 eV (22%) too high. In rev-vdW-DF2, 29 differences between them of over 0.2 eV (0.87 on average) were 58% off, and 86% had the right sign. So rev-vdW-DF2 missed our pass mark (0.2 eV and 25%, with differences under 50% off and 85% right in sign). RPBE met it. Trends between faces are barely tested. No measured case had a halogen, a precursor or a large ligand, or was on Mo or a silicide.", "In all 26 whole reactions that were checked against tabulated enthalpies (of metal halides, carbonyls and RuO₄), all four methods put the way from the gaseous precursor to the film too far uphill, by a mean 1.6 to 1.9 eV a molecule (47% to 57% of the mean size). Their spread doesn't show this error, and how it's shared among the steps is unknown.", "A random 162 steps were searched again on PET-MAD alone, about three times as hard and from another seed. In rev-vdW-DF2 its top was over 0.1 eV lower (about 14% of a typical barrier) in 24, and that much higher in 11. Only 10 of the lower ones were converged saddles that lead to the products, and those were at most 0.5 eV lower.", "As a test of the program alone, VASP made r²SCAN+rVV10 single points on the same structures for 1099 steps of smaller fragments without spin. Its barriers differed from our DFT code's by a mean 0.004 eV (0.6% of their mean size), and by at most 0.03."], "outcome": "The top is a saddle that was converged on DFT's forces, with a negative curvature along its mode. DFT relaxations from its two sides gave the structures before and after it. Those could stop at 0.05 eV/Å, so either may be a shelf and no true minimum. The Ni–C distance is already 2.44 Å in the minimum before this saddle, as such a bond is stretched in the reactant too.", "top_above_the_reactants_eV": {"rev-vdW-DF2": 1.52, "r²SCAN+rVV10": 1.69, "optB88-vdW": 1.6, "RPBE": 1.37, "range": "0.32 eV, 21% of their mean size (0.17 eV without RPBE)"}, "reaction_energy_eV": {"rev-vdW-DF2": -1.27, "r²SCAN+rVV10": -1.25, "optB88-vdW": -1.19, "RPBE": -1.24, "range": "0.08 eV, 6% of their mean size (0.08 eV without RPBE)", "signs": "agree"}, "rates": {"about": "By transition-state theory, at kT/h over the highest in free energy of the top and the two sides, with no tunnelling, diffusion or count of equivalent paths. Where two fragments meet, a constant is per site, and is to be multiplied by both coverages. The adsorbate's atoms vibrate harmonically on a rigid slab, with imaginary modes and those under 50 cm⁻¹ raised to that, which understates the entropy of what is loosely bound.", "°C": [200, 300, 400], "forward": {"rev-vdW-DF2_zero_point_change_to_the_top_eV": -0.05, "rev-vdW-DF2_prefactor_over_the_top_at_300_°C_per_s": "4.0e+13", "log10_rate_constant_per_s": {"rev-vdW-DF2": [-2.1, 0.7, 2.6], "r²SCAN+rVV10": [-3.9, -0.8, 1.4], "optB88-vdW": [-3.0, 0.0, 2.1], "RPBE": [-0.5, 2.0, 3.8], "range": [3.4, 2.8, 2.4], "range_without_RPBE": [1.8, 1.5, 1.2]}}, "backward": {"rev-vdW-DF2_zero_point_change_to_the_top_eV": -0.23, "rev-vdW-DF2_prefactor_over_the_top_at_300_°C_per_s": "2.3e+12", "log10_rate_constant_per_s": {"rev-vdW-DF2": [-15.0, -10.2, -6.8], "r²SCAN+rVV10": [-16.6, -11.5, -7.9], "optB88-vdW": [-15.0, -10.2, -6.8], "RPBE": [-13.1, -8.6, -5.4], "range": [3.5, 2.9, 2.5], "range_without_RPBE": [1.6, 1.3, 1.1]}}}, "in_rev-vdW-DF2": {"apart": {"Ni(tmeda)(C2H5)Cl*": "Ni to 4 Al; C to 1 Al; Cl to 1 Al", "H*": "H to 1 Al", "Ni(tmeda)Cl*": "Ni to 4 Al; N to 1 Al; Cl to 1 Al", "C2H6*": "no bond to the slab"}, "along_the_path": {"before": {"eV_against_the_top_on_the_structures_mesh": -1.49, "parting_Ni1–C2_Å": 2.44, "forming_C2–H34_Å": 3.24, "bonded": "Ni to 4 Al; C to 1 Al; Cl to 1 Al; H to 1 Al"}, "top": {"eV_against_the_top_on_the_structures_mesh": 0.0, "parting_Ni1–C2_Å": 2.95, "forming_C2–H34_Å": 1.6, "bonded": "Ni to 4 Al; C to 1 Al; Cl to 1 Al; H to 2 Al"}, "after": {"eV_against_the_top_on_the_structures_mesh": -2.16, "parting_Ni1–C2_Å": 4.97, "forming_C2–H34_Å": 1.1, "bonded": "Ni to 4 Al; Cl to 1 Al"}}, "at_the_top": {"bonds_to_the_slab_Å": {"Ni1–Al(s)": [2.36, 2.37, 2.45, 2.57], "C2–Al(s)": [2.34], "Cl33–Al(s)": [2.32], "H34–Al(s)": [1.85, 1.88]}, "own_bonds_Å": {"C2–C5": 1.52, "C9–N13": 1.46, "N13–C14": 1.46, "N13–C18": 1.46, "C18–C21": 1.53, "Ni1–N24": 2.15, "C21–N24": 1.5, "N24–C25": 1.48, "N24–C29": 1.48, "Ni1–Cl33": 2.46}, "bader_charge_e": -2.82, "bader_charges_e": {"Ni1": -1.18, "C2": -0.37, "C5": 0.02, "C9": 0.34, "N13": -0.95, "C14": 0.34, "C18": 0.33, "C21": 0.29, "N24": -0.93, "C25": 0.3, "C29": 0.28, "Cl33": -0.78}, "work_function_eV": {"clean": 3.88, "with_it": 3.33}, "largest_move_of_a_slab_atom_Å": 0.25, "wavenumbers_cm-1": "1225i 24 40 49 54 58 67 81 86 106 117 127 137 140 154 192 192 212 214 230 240 241 248 266 294 306 313 324 374 391 423 434 456 518 573 751 754 785 879 888 929 944 974 987 1015 1017 1031 1051 1074 1077 1083 1116 1135 1156 1187 1191 1207 1222 1249 1280 1312 1337 1348 1361 1384 1394 1396 1404 1412 1415 1419 1425 1427 1429 1432 1437 1442 1446 1448 1453 1459 2788 2806 2818 2862 2889 2900 2910 2946 2965 2966 2967 2969 2972 2979 2982 3006 3015 3017 3019 3025 3028", "structure_Å": "Ni1 0.00 0.00 1.58; C2 1.61 2.29 2.50; H3 0.63 2.30 3.00; H4 2.03 1.27 2.54; C5 2.58 3.27 3.15; H6 2.56 3.16 4.25; H7 2.32 4.32 2.92; H8 3.61 3.11 2.82; C9 2.97 0.05 6.30; H10 4.03 -0.22 6.42; H11 2.65 0.60 7.22; H12 2.89 0.73 5.45; N13 2.19 -1.16 6.08; C14 2.38 -2.10 7.17; H15 3.45 -2.33 7.27; H16 1.84 -3.04 6.95; H17 2.02 -1.71 8.15; C18 0.77 -0.86 5.88; H19 0.20 -1.80 6.01; H20 0.39 -0.17 6.68; C21 0.46 -0.23 4.52; H22 1.28 0.44 4.24; H23 -0.45 0.39 4.60; N24 0.23 -1.16 3.38; C25 1.33 -2.14 3.25; H26 1.40 -2.80 4.13; H27 2.29 -1.61 3.14; H28 1.15 -2.76 2.36; C29 -1.04 -1.91 3.58; H30 -1.21 -2.57 2.71; H31 -1.88 -1.20 3.65; H32 -1.00 -2.54 4.49; Cl33 -1.88 1.33 2.44; H34 1.17 3.34 1.37; Al(s) -1.00 -1.41 -0.04; Al(s) 1.16 1.86 0.24; Al(s) -1.51 1.29 0.15; Al(s) 1.60 -0.82 0.05; Al(s) 0.70 4.61 0.07"}}, "notes": ["Whatever has over nine atoms other than H is in a wider cell than the rest. Each energy is taken against its own cell's clean slab."], "doubts": ["Some of these results are doubtful; see the notes after them."], "notes_on_the_results": {"doubts": ["Ni(tmeda)(C2H5)Cl* has a pose 0.84 eV lower in rev-vdW-DF2 that counts as broken, though its Ni–C distance is only 2.53 Å, so its energy depends on where a bond is taken to end."]}, "run_times": ["a search for a fragment's poses with the learned potential PET-MAD (177 atoms): 2,753 s on 16 vCPUs (Intel Xeon).", "a search for a step's saddles with the learned potential PET-MAD (178 atoms): 3,366 s on 16 vCPUs (AMD EPYC).", "rev-vdW-DF2 search for a saddle and its ends in our DFT code, with the learned potential PET-MAD choosing the steps, 2 runs (178 atoms): 1,678 to 2,188 s each on 16 vCPUs (AMD EPYC, Intel Xeon).", "rev-vdW-DF2 relaxation of a slab in our DFT code (144 atoms): 128 s on 16 vCPUs (Intel Xeon).", "a run of our DFT code that needed more memory, 2 runs (144 to 178 atoms): 258 to 572 s each on 16 vCPUs (AMD EPYC, Intel Xeon).", "rev-vdW-DF2 single point on a slab in our DFT code, with a search for lower electronic states, 2 runs (144 to 178 atoms): 515 to 536 s each on 32 vCPUs (AMD EPYC).", "r²SCAN+rVV10 single point on a slab in our DFT code, with a search for lower electronic states, 2 runs (144 to 178 atoms): 364 to 493 s each on 16 vCPUs (Intel Xeon).", "optB88-vdW single point on a slab in our DFT code, with a search for lower electronic states, 2 runs (144 to 178 atoms): 103 to 301 s each on 16 vCPUs (AMD EPYC, Intel Xeon).", "RPBE single point on a slab in our DFT code, with a search for lower electronic states, 2 runs (144 to 178 atoms): 114 to 268 s each on 16 vCPUs (AMD EPYC, Intel Xeon).", "rev-vdW-DF2 single point on a slab in our DFT code, with a search for lower electronic states (144 atoms): 91 s on 16 vCPUs (Intel Xeon).", "searches for saddles and their ends with a learned potential, and not DFT (178 atoms): 41 s on one shared H100.", "rev-vdW-DF2 force constants of an adsorbate by finite differences in our DFT code, 6 runs (178 atoms): 1,417 to 3,167 s each on 16 vCPUs (AMD EPYC, Intel Xeon)."]}